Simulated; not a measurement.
{"formula": "CaAu5In", "space_group": "I-4m2", "property": "Mössbauer parameters", "of": {"nucleus": "197Au"}, "method": {"name": "r²SCAN", "program": "dft", "known_error": "Those of linear gold(I) were 11 to 38% too small, and those of square-planar gold(III) up to 1.9 mm/s off, most of all where the measured one is near zero."}, "notes": ["Spin–orbit coupling is left out, which can move the gradients at and beside Au and In. In our tests it moved some heavy elements' by next to nothing, and Bi's in Bi₂Se₃ by over half.", "Where the asymmetry is near 1, the signs and Vzz's axis say little."], "structure": {"cell": {"a": 7.181, "c": 5.445}, "sites": [["Ca", "2a", 0, 0, 0], ["Au", "2c", 0, 0.5, 0.25], ["Au", "8g", 0.3044, 0.3044, 0], ["In", "2d", 0, 0.5, 0.75]], "relaxed_in": "r²SCAN", "starting_structure": "a calculated one, made by putting other elements into a structure from the Materials Project or the Crystallography Open Database and relaxing it with the learned potential PET-OMat"}, "values": {"sites": {"Au1": {"isomer_shift_mm_per_s": null, "quadrupole_splitting_mm_per_s": 0.33, "Vzz_1e21_V_per_m2": 3.13, "asymmetry": 0, "Vzz_axis": "along c (towards a neighbouring In)"}, "Au2": {"isomer_shift_mm_per_s": null, "quadrupole_splitting_mm_per_s": 1.38, "Vzz_1e21_V_per_m2": 11.4, "asymmetry": 0.93, "Vzz_axis": "at right angles to c (towards a neighbouring Ca)"}}}, "ground_state": {"method": "r²SCAN", "program": "dft", "energy_above_hull_meV_per_atom": 0, "magnetic_order": "none"}, "notes_on_the_results": {"notes": ["The parameters are for atoms at rest. Velocities are for the γ ray of 77.3 keV. The splitting has the sign of eQVzz, for the ground level's tabulated quadrupole moment Q of +547 mb (Stone, IAEA, INDC(NDS)-0833, 2021). A site's number counts its element's sites in the structure's order.", "At Au1 the isomer shift comes out as +0.13 mm/s.", "At Au2 the isomer shift comes out as +2.28 mm/s.", "By Löwdin's projections in the DFT code, Au1's d orbitals hold 9.73 electrons, and dxy + dx²−y² − (dxz + dyz)/2 − dz² is +0.07, with z along the axis of Vzz; Au2's d orbitals hold 9.73 electrons, and dxy + dx²−y² − (dxz + dyz)/2 − dz² is −0.02, with z along the axis of Vzz. These counts move charge from anions to cations, so they compare only between sites with like neighbours, and to about 0.03 electron. A positive imbalance makes Vzz more positive, but uneven p orbitals, which aren't counted, often outweigh it.", "The isomer shift is against a source in Pt, from the density at the nucleus by a straight line that is fitted to the measured shifts of 12 sites. It misses those by nearly a fifth of their range, so the shift isn't given as a value."]}, "run_times": {"this_property": ["r²SCAN single point with electric field gradients (7 atoms, 2,916 k-points): 74 s on 4 vCPUs (Intel Xeon).", "r²SCAN single point with electric field gradients on a coarser k-mesh as a check (7 atoms, 1,372 k-points): 54 s on 4 vCPUs (Intel Xeon).", "r²SCAN single point (7 atoms, 9×9×9 k-mesh): 25 s on 4 vCPUs (AMD EPYC).", "Together these used 10 vCPU-minutes."]}}